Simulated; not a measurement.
{"formula": "BaV6O11", "space_group": "P6_3/mmc", "property": "relaxed structure and ground state", "method": {"name": "vdW-DF2", "program": "VASP 6.6.1", "in_general": "The crystal is relaxed with density functional theory in VASP, a plane-wave PAW code, using vdW-DF2, a nonlocal van der Waals functional, with spin. DFT starts from a learned potential's guess (PET-MAD or PET-OMat) where that lies near the starting structure, and from the starting structure too where the guess goes far. A few collinear magnetic orders are tried wherever a moment survives, and the relaxation keeps the starting symmetry unless such an order lowers it. All this is at 0 K, for perfectly ordered crystals, without zero-point energy, spin–orbit coupling or a Hubbard U. VASP gives the energies, forces and stresses, and our own optimiser moves the atoms and the cell, with the stress corrected for the finite cutoff.", "caveats": ["This functional's exchange is a GGA's, which makes a magnetic insulator's gap far too narrow, or closes it. In our test rev-vdW-DF2 gave NiCl₂ 1.0 eV, where HSE06 gave 4.2.", "The ground state's runs didn't search the filling of the open d or f shell, so a state of lower energy, perhaps with a gap, may have been missed."]}, "notes": ["This functional's exchange is a GGA's, which makes a magnetic insulator's gap far too narrow, or closes it. In our test rev-vdW-DF2 gave NiCl₂ 1.0 eV, where HSE06 gave 4.2."], "structure": {"cell": {"a": 5.938, "c": 13.552}, "sites": [["Ba", "2c", "1/3", "2/3", 0.25], ["V", "2d", "1/3", "2/3", 0.75], ["V", "4e", 0, 0, 0.146], ["V", "6g", 0.5, 0, 0], ["O", "4f", "1/3", "2/3", 0.5855], ["O", "6h", 0.8485, 0.697, 0.25], ["O", "12k", 0.1702, 0.3404, 0.079]], "relaxed_in": "vdW-DF2", "starting_structure": "a calculated one from the Materials Project", "before_relaxation": {"space_group": "P6_3/mmc", "cell": {"a": 5.818, "c": 13.258}, "sites": [["Ba", "2c", "1/3", "2/3", 0.25], ["V", "2d", "1/3", "2/3", 0.75], ["V", "4e", 0, 0, 0.1467], ["V", "6g", 0.5, 0, 0], ["O", "4f", "1/3", "2/3", 0.5859], ["O", "6h", 0.8505, 0.701, 0.25], ["O", "12k", 0.1703, 0.3406, 0.0788]]}}, "values": {"volume_Å3_per_atom": 11.49, "density_g_per_cm3": 4.97, "formation_energy_eV_per_atom": -2.768, "band_gap_eV": 0.0, "magnetic_order": "ferromagnetic", "net_spin_moment_μB_per_formula_unit": 10.0, "largest_atomic_spin_moment_μB": 1.36}, "notes_on_the_results": {"notes": ["Relaxed BaV₆O₁₁: space group P6_3/mmc, 36 atoms in the primitive cell, 11.49 Å³ per atom, 4.97 g/cm³", "Neighbours: Ba has 12 O (6 at 2.86 and 6 at 2.97 Å) [BaO₁₂ anticuboctahedron]. V1 has 5 O (3 at 1.87 and 2 at 2.23 Å) [VO₅ trigonal bipyramid]. V2 and V3 have 6 O at 1.97 to 2.10 Å [VO₆ octahedron, angles 80 to 100°]. O1 has 4 V (3 at 2.07 and 1 at 2.23 Å). O2 has 3 V (1 at 1.87 and 2 at 2.10 Å) and 2 Ba at 2.97 Å. O3 has 3 V (1 at 1.97 and 2 at 2.01 Å) and 1 Ba at 2.86 Å. The shortest V–V distance is 2.82 Å and Ba–V 3.43 Å.", "Formation energy: −2.768 eV per atom, from bcc Ba (space group Im-3m), bcc V (space group Im-3m) and O₂ molecules.", "Magnetism: ferromagnetic, with a net moment of 10.00 μB per formula unit (μ₀M = 0.563 T). The moments within atomic spheres, whose radii are about 0.4 of each atom's shortest bond and so grow with it, are V1 1.27, V2 1.36, V3 1.28 μB.", "This is the lowest state found from ten collinear starts. On the structure relaxed from parallel spins, rougher runs with fewer k-points give the states these energies in meV per V, by the share of pairs that are opposed: parallel, 0; none of V2–V2 at 2.82 Å, 2/3 of V3–V3 at 2.97 Å and none of V1–V2 at 3.71 Å, +17.7; all of V2–V2 at 2.82 Å, none of V3–V3 at 2.97 Å and half of V1–V2 at 3.71 Å, +21. With each relaxed and with the full k-points, the best other state lies 13.6 meV per V higher. The list leaves out further states, from +30 up.", "The V ions lie on a symmetry axis with their d level partly filled, and no run started from a Jahn–Teller distortion that alternates from ion to ion. So vdW-DF2 could have missed a gap that needs such a distortion, or an order of the orbitals or charges.", "Band gap (vdW-DF2): none, so it is a metal. The density of states at the Fermi level, averaged over about 0.1 eV, is 0.63 per eV per atom. Its spin polarisation is 100%, in favour of the majority spin. It is a half-metal: the minority spin has a gap of 2.76 eV, with the Fermi level 2.45 eV above the gap's lower edge."]}, "run_times": {"this_calculation": ["The learned potential PET-OMat, first guess at the structure, which DFT may not use (36 atoms): 14 s on 4 vCPUs (Intel Xeon).", "VASP, vdW-DF2 single point, 14 runs: from 3.2 min (36 atoms, 50 k-points, light settings) to 55 min (72 atoms, 25 k-points, spin-polarised, light settings) on 32 vCPUs, summing to 3.8 h.", "The learned potential PET-OMat, finite-difference Hessian to precondition DFT's relaxation, 2 runs (36 atoms): 8 to 13 s each on 4 vCPUs.", "VASP, vdW-DF2 relaxation, 2 runs (36 atoms, 75 k-points, spin-polarised, 6 steps): 46 to 67 min each on 32 vCPUs.", "VASP, vdW-DF2 single point with band energies (36 atoms, 147 k-points, bands at 48 k-points, spin-polarised): 79 min on 32 vCPUs (AMD EPYC).", "Together these used 223 vCPU-hours."]}}